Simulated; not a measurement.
{"formula": "La2Mg4RhAg", "space_group": "Amm2", "property": "relaxed structure and formation energy", "method": {"name": "r²SCAN", "program": "dft", "known_error": "On alloys and other crystals with few anions or none in our tests, it missed measured formation enthalpies by 0.05 eV per atom and volumes by 1.5% on average. Its competing phases and elements may have used any of our builds. Put on one zero, their energies agreed within 0.13 meV per atom in nine of ten, but about one magnetic run in fifty ended in another state."}, "notes": ["A learned potential took the relaxation's first steps, and DFT finished it. No distortion of lower symmetry was looked for, except any that an order of spins or orbitals brings, so the crystal may be unstable against one.", "The hull is built from a list of measured and predicted phases of these elements, in the same method. Most of those were relaxed by a learned potential and then loosely by DFT, which in a few left the potential's cell as it was.", "In our tests the cohesive energies of 22 transition metals missed by 0.4 eV per atom on average, and a compound carries its elements' errors in proportion.", "The states at the Fermi level are averaged over about 0.1 eV.", "A label such as La1 counts that element's sites, in the structure's order.", "The formation energy is relative to double hcp La, hcp Mg, fcc Rh and fcc Ag.", "Our list of phases has no other structure of this formula, so none was compared."], "values": {"formation_energy_eV_per_atom": -0.361, "energy_above_hull_meV_per_atom": 0, "cohesive_energy_eV_per_atom": 3.24, "band_gap_eV": 0.0, "states_at_fermi_level_per_eV_per_atom": 0.52, "unenhanced_sommerfeld_coefficient_mJ_per_K2_per_mol_of_atoms": 1.22, "density_g_per_cm3": 5.01, "volume_Å3_per_atom": 24.27, "magnetic_order": "none", "dimensions_of_bonding": 3, "is_polar": true, "nearest_neighbours_Å": {"La–Rh": 2.59, "Mg–Rh": 2.78, "Mg–Ag": 2.83, "La–Ag": 3.0}, "neighbours": {"La1": "3 Rh (1 at 2.59 and 2 at 3.47 Å) and 10 Mg (2 at 3.45, 4 at 3.48 and 4 at 3.49 Å)", "La2": "3 Ag (1 at 3.00 and 2 at 3.18 Å) and 10 Mg (2 at 3.42, 4 at 3.56 and 4 at 3.61 Å)", "Mg1": "2 Rh at 2.78 Å, 1 Ag at 2.83 Å, 4 Mg (1 at 3.08, 2 at 3.12 and 1 at 3.37 Å) and 5 La (1 at 3.45, 2 at 3.48 and 2 at 3.56 Å)", "Mg2": "1 Rh at 2.84 Å, 2 Ag at 2.93 Å, 4 Mg (2 at 3.12, 1 at 3.37 and 1 at 3.38 Å) and 5 La (1 at 3.42, 2 at 3.49 and 2 at 3.61 Å)", "Rh": "3 La (1 at 2.59 and 2 at 3.47 Å) and 6 Mg (4 at 2.78 and 2 at 2.84 Å)", "Ag": "6 Mg (2 at 2.83 and 4 at 2.93 Å) and 3 La (1 at 3.00 and 2 at 3.18 Å)"}, "lowest_mixture_of_other_formulas": [{"formula": "LaMg4Ag", "space_group": "P-62m", "share_of_atoms": 0.375, "formation_energy_eV_per_atom": -0.183, "structure_is_by_analogy": true}, {"formula": "LaMgRh", "space_group": "Pnma", "share_of_atoms": 0.375, "formation_energy_eV_per_atom": -0.62, "structure_is_from": "the Materials Project"}, {"formula": "LaMg2Ag", "space_group": "Cmcm", "share_of_atoms": 0.25, "formation_energy_eV_per_atom": -0.238, "structure_is_from": "OQMD"}], "energy_above_that_mixture_meV_per_atom": 0}, "structure": {"cell": {"a": 8.195, "b": 4.533, "c": 10.453}, "sites": [["La", "2a", 0, 0, 0], ["La", "2b", 0.5, 0, 0.108], ["Mg", "4c", 0.1879, 0, 0.7046], ["Mg", "4c", 0.2937, 0, 0.3929], ["Rh", "2a", 0, 0, 0.248], ["Ag", "2b", 0.5, 0, 0.8212]], "relaxed_in": "r²SCAN", "before_relaxation": {"source": "a calculated one from the Open Quantum Materials Database", "space_group": "Amm2", "cell": {"a": 8.396, "b": 4.353, "c": 10.527}, "sites": [["La", "2a", 0, 0, 0], ["La", "2b", 0.5, 0, 0.1224], ["Mg", "4c", 0.1872, 0, 0.7134], ["Mg", "4c", 0.2941, 0, 0.4094], ["Rh", "2a", 0, 0, 0.2826], ["Ag", "2b", 0.5, 0, 0.8335]]}}, "notes_on_the_results": {"notes": ["No lower state came from starting with parallel spins."]}, "run_times": {"relaxation_and_ground_state": ["The learned potential PET-MAD, first guess at the structure, which DFT may not use (8 atoms): 17 s on 4 vCPUs (AMD EPYC).", "r²SCAN single point, 5 runs (8 atoms): from 11 s (192 k-points, light settings) to 32 s (192 k-points, spin-polarised, light settings) on 4 vCPUs (AMD EPYC), summing to 2.1 min.", "r²SCAN relaxation, 2 runs (8 atoms): 17 s (480 k-points, 4 steps) and 23 s (240 k-points, 7 steps) on 16 vCPUs (AMD EPYC).", "r²SCAN single point with band energies (8 atoms, 240 k-points, bands at 193 k-points): 19 s on 16 vCPUs (AMD EPYC).", "Together these used 25 vCPU-minutes."]}}